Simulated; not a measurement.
{"formula": "Ag3Cu3P2S8", "space_group": "P1", "property": "point defect", "of": {"defect": "Cu on Ag's site", "site": ["Ag", "1a", 0.0079, 0.474, 0.7398]}, "method": {"name": "HSE06 supercell at one k-point, with the atoms held where r²SCAN left them after a search in PBEsol, and corrected for its size", "program": "VASP 6.6.1, with our DFT code for the band gap and the permittivities, and pydefect 0.10.1 for the correction", "known_error": "This sort of defect wasn't checked systematically, but donors' levels deeper than 0.1 eV were 0.3 eV from measured ones on average, and anion vacancies' 0.5 eV."}, "notes": ["Where Cu has a partly filled d or f shell, its levels are less sure, since its structures and spins come from semilocal functionals, and a hybrid too can misplace such a shell.", "An electron that might trap itself beside it wasn't sought. Only the nearest neighbours are listed, so longer bonds may be left out.", "The remaining notes are on the crystal's structure and ground state.", "r²SCAN puts Cu's and Ag's filled d levels too high, so such a compound's gap is typically 0.6 to 1.1 eV too narrow, and can close."], "values": {"host_band_gap_eV": 2.33, "stable_charges": [0], "transition_levels": []}, "structure": {"cell": {"a": 6.261, "b": 6.365, "c": 7.705, "alpha": 89.59, "beta": 89.63, "gamma": 89.48}, "sites": [["Ag", "1a", 0, 0, 0], ["Ag", "1a", 0.0079, 0.474, 0.7398], ["Ag", "1a", 0.4834, 0.2983, 0.4914], ["Cu", "1a", 0.0023, 0.4863, 0.2464], ["Cu", "1a", 0.4877, 0.8577, 0.7512], ["Cu", "1a", 0.494, 0.8416, 0.2468], ["P", "1a", 0.4944, 0.3482, 0.0019], ["P", "1a", 0.9805, 0.974, 0.4919], ["S", "1a", 0.313, 0.9351, 0.4967], ["S", "1a", 0.3624, 0.5026, 0.2161], ["S", "1a", 0.4001, 0.0326, 1.0012], ["S", "1a", 0.4005, 0.5022, 0.7772], ["S", "1a", 0.821, 0.363, 0.0141], ["S", "1a", 0.8521, 0.8471, 0.7159], ["S", "1a", 0.859, 0.8161, 0.278], ["S", "1a", 0.8894, 0.2846, 0.4752]], "relaxed_in": "r²SCAN", "starting_structure": "a calculated one from the Materials Project"}, "ground_state": {"method": "r²SCAN", "program": "our DFT code", "energy_above_hull_meV_per_atom": 6, "magnetic_order": "none"}, "notes_on_the_results": {"notes": ["Charges from +2 to −2 were calculated, in a supercell of 64 atoms whose images lie 11.8 Å apart. There, at one mean-value k-point, away from Γ, VASP relaxed 18 defect structures with PBEsol, and then, with r²SCAN, the best at each charge that the defect held. A relaxation stops, often at its first step in the second functional, once it is predicted to gain under 4 meV more in the first or 8 meV in the second, and that gain is counted. One that runs out of steps may have up to 50 meV left. The size correction (after Kumagai and Oba) uses a static permittivity of 9.3 to 9.9 by axis. Of three sites it is on the one that is lowest at a charge of 0, by 0.20 and 0.24 eV in PBEsol. Its other charges were started only there, and on another site its levels may differ.", "VASP then ran HSE06 on three of the defect's structures and on the perfect cell, with the atoms held. Those are the states that were stable in r²SCAN or might become so, with any other spin that lay lowest in PBEsol but that neither of the two could hold, and the hybrid hasn't tested any other charge. The valence-band top is the perfect cell's highest level, moved by r²SCAN's step from its k-point to the true top, and the gap of 2.3 eV is HSE06's by our DFT code.", "The defect is neutral at every Fermi level, with no level found in the gap. No positive state was found to be stable in the gap. No negative state was found to be stable in the gap (though the crossing (0/−1) lies only 0.33 eV inside the conduction band).", "Counting from the valence-band top, the study from r²SCAN's energies, in the same gap, has no level in the gap.", "At a charge of 0, it has 4 S at 2.32 to 2.35 Å, where Ag had 4 S at 2.48 to 2.56 Å."]}, "run_times": {"this_property": ["Our DFT code, r²SCAN single point (16 atoms, 36 k-points): 21 s on 4 vCPUs (AMD EPYC).", "Our DFT code, HSE06 single point with band energies (16 atoms, 54 k-points, bands at 4 k-points): 3.0 min on 32 vCPUs (AMD EPYC).", "Our DFT code, r²SCAN single point with band energies (16 atoms, 64 k-points, bands at 4 k-points): 13 s on 16 vCPUs (AMD EPYC).", "Our DFT code, r²SCAN DFPT Γ-point phonons, permittivity and Born charges with their ground state (16 atoms, 54 k-points, further k-points of its own for the field's response): 3.4 min on 16 vCPUs (AMD EPYC).", "pydefect, finite-size charge corrections, 17 runs: 2 to 3 s each on 4 vCPUs, summing to 38 s.", "Its runs, timed or not, include those on the perfect crystal, and the semilocal search for the defect's structures."]}}